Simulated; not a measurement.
{"formula": "CsPbGaF6", "space_group": "P312", "property": "refractive index and optical absorption", "method": {"name": "r²SCAN by independent particles, moved to HSE06's gap, without excitons, local fields, phonons or spin–orbit coupling", "program": "dft", "known_error": "In our tests on 54 crystals with direct gaps over 1.2 eV, it missed the refractive index measured below the gap by 3% on average, while Abbe numbers were about a quarter too high, and absorption near the edge was often only half the measured."}, "notes": ["If p, d or f levels of Pb form a band edge, spin–orbit coupling mixes them, which can shrink the spread between polarisations.", "The onsets share the error of HSE06's gap. In our tests on ten halides of Tl or Pb, HSE06 without spin–orbit coupling missed the measured gap by 0.3 eV on average, either way.", "In our tests on five halides of Tl or Pb, HSE06's gap with the coupling was 0.4 to 1.0 eV narrower than the measured one.", "The remaining notes are on the crystal's structure and ground state.", "Without spin–orbit coupling, the gap in r²SCAN of a halide of Tl or Pb is typically about 10% too narrow.", "With spin–orbit coupling a gap in r²SCAN is usually too narrow, so it needn't be nearer the real one than the gap without."], "caution": "Some of these results are doubtful; see the notes after them.", "structure": {"cell": {"a": 6, "c": 6.091}, "sites": [["Cs", "1a", 0, 0, 0], ["Pb", "1d", "1/3", "2/3", 0.5], ["Ga", "1f", "2/3", "1/3", 0.5], ["F", "6l", 0.4136, 0.0659, 0.6789]], "relaxed_in": "r²SCAN", "starting_structure": "a calculated one from the Alexandria database"}, "values": {"refractive_index_at_long_wavelengths": 1.5, "electronic_permittivity": 2.25, "refractive_index_at_589_nm": 1.51, "refractive_index_at_589_nm_by_polarisation": {"across c": 1.52, "along c": 1.5}, "birefringence_at_long_wavelengths": 0.029, "birefringence_at_589_nm": 0.029, "abbe_number": 48, "onset_of_direct_absorption_at_1_per_μm_eV": 6.15, "onset_above_band_gap_eV": 0.36, "onset_of_direct_absorption_at_10_per_μm_eV": 6.24, "direct_absorption_at_589_nm_per_μm": 0, "efficiency_of_an_ideal_solar_cell_0.5_μm_thick_by_direct_absorption_percent": 0.0}, "ground_state": {"method": "r²SCAN", "program": "dft", "energy_above_hull_meV_per_atom": 53, "magnetic_order": "none"}, "notes_on_the_results": {"notes": ["Every transition is moved up by 0.93 eV, which makes the least direct gap 6.15 eV, as in HSE06. The band gap in HSE06 is 5.80 eV, and without phonons nothing is absorbed between the two.", "The transition across r²SCAN's least direct gap, at A, is allowed: its Kane energy 2|p|²/m is 1.13 eV, as a mean over polarisations (0.00 across c and 3.4 along c).", "Some polarisation reaches 1 per μm at 6.15 eV, and at 7.06 eV all of them do, a spread of 0.91 eV. By axis, it is first reached at 7.06 eV across c and 6.15 eV along c.", "Up to 13 eV, the mean ε₂, smoothed by 0.1 eV, has 6 peaks, of which the lowest in energy and the most prominent are 1.0 at 6.4 eV, 2.5 at 7.3 eV, 2.1 at 8.2 eV and 1.6 at 9.3 eV.", "Spin–orbit coupling, which is left out, narrows the least direct gap by 0.37 eV, and may move the onsets by as much."]}, "run_times": {"this_property": ["HSE06 single point with band energies (9 atoms, 3×3×3 k-mesh, bands at 4 k-points): 21 s on 16 vCPUs (Intel Xeon).", "r²SCAN single point with independent-particle optics (9 atoms, 5×5×5 k-mesh, 76 bands, k·p interpolation between the k-points): 40 s on 4 vCPUs (Intel Xeon).", "r²SCAN single point with independent-particle optics (9 atoms, 5×5×5 k-mesh, 1 k-point for the optics, 22 empty bands): 19 s on 4 vCPUs (Intel Xeon).", "Together these used 9.5 vCPU-minutes."]}}